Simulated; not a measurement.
{"material": "amorphous Sc₀.₉Mg₀.₁O₁.₄₅ on GaN", "family": "amorphous insulators on GaN and silicon carbide", "design": {"channel": "GaN", "host": "Sc", "guest": "Mg", "share": 0.1, "nitrogen": 0}, "what": "one cell of amorphous Sc₀.₉Mg₀.₁O₁.₄₅", "formula": "Mg4Sc40O64", "method": "Quenched from the melt with the learned potential PET-MAD, which also gave the vibrations, and relaxed with its cell in r²SCAN (our DFT code). The gap with vibrations is from one snapshot, so its difference from the gap at rest is noisy. A gap is at Γ. It passes over one filled level for every 20 anions, and up to as many empty ones that are spread over fewer than ten atoms. Our DFT code is version 0.2.0, and VASP is version 6.6.1, in our patched build r10. PET-MAD gives forces in two ways, as the gradient of its energy and by a quicker direct prediction, which needn't agree with it. This cell was quenched with the gradient, and the glasses in the method's own check against measurements with the direct forces. The optical permittivity is from r²SCAN in VASP.", "check_against_measurements": {"summary": "Barriers for holes were compared with 18 photoemission values from three groups, mostly of simple oxides on GaN. A change of insulator within one group's values was 0.63 eV off, against 1.03 eV for predicting no change, but among the metal oxides alone it was hardly better than predicting no change. Barriers for electrons failed the same check (1.6 eV off, no better than no change), and oxynitrides, the interface's own dipole and the other properties are unchecked.", "properties": {"barrier for holes": {"bar": "missed, with an error in a change of 0.63 eV, where 0.5 was allowed and predicting no change gives 1.03", "least_change_taken_as_resolved": "0.65 eV"}}, "failed": {"barrier for electrons": "an error in a change of 1.63 eV, against a bar of 0.50 and 1.60 for predicting no change"}}, "known_limit": "Against 12 measured cases on GaN and SiC, ten of this method's conduction edges were within about 0.8 eV, as often high as low. MgO's was about 3 eV too low, and that of an oxide of Al and Ti 1.5 eV too high. So a change in the barrier for electrons between insulators was no better than predicting none.", "caveats": ["By our own rule, a cell is partly crystallised if its cations' strongest Bragg peak is over half a perfect crystal's. Glassy ones have 0.15 to 0.4 of it, and some lie between.", "The hybrid's gaps of these glasses can miss those of real films by about 2 eV either way. Silica's is 9.9 eV against a measured 8.9 (Afanas'ev and Stesmans, 2000), and MgO's barriers on GaN are 2.3 eV for holes and 0.1 for electrons, against a measured 1.2 and 2.8 (Supardan and colleagues, 2019)."], "quench_ps": 14.4, "partly_crystallised": false, "density_g_cm3": 3.567, "optical_permittivity_zz": 4.078, "gap_ev": {"r2scan": 4.311, "hse06": 5.532, "dielectric_dependent_pbe0": 6.245, "dielectric_dependent_pbe0_with_vibrations": 6.032}, "cations": {"Mg": {"anions_around": 4.25, "median_bond_angstrom": 2.004}, "Sc": {"anions_around": 5.675, "median_bond_angstrom": 2.099}}, "largest_force_left_ev_angstrom": 0.03, "structure_from_learned_potential": {"lattice_angstrom": [[11.067, 0.0, 0.0], [0.0, 11.067, 0.0], [0.0, 0.0, 11.067]], "sites_fractional": [["O", 0.2056, 0.2865, 0.0373], ["O", 0.5552, 0.0146, 0.4864], ["Mg", 0.7928, 0.0902, 0.8403], ["O", 0.035, 0.9069, 0.7885], ["O", 0.9666, 0.655, 0.2673], ["Sc", 0.5104, 0.0821, 0.8675], ["O", 0.0369, 0.9264, 0.2533], ["Sc", 0.896, 0.423, 0.8831], ["O", 0.6174, 0.7317, 0.7246], ["Sc", 0.9143, 0.8843, 0.6497], ["O", 0.294, 0.8657, 0.7363], ["Sc", 0.7681, 0.4491, 0.1329], ["O", 0.7299, 0.6014, 0.5304], ["Sc", 0.5939, 0.328, 0.967], ["O", 0.4715, 0.4632, 0.9641], ["Sc", 0.3623, 0.0272, 0.617], ["O", 0.159, 0.6414, 0.7006], ["Sc", 0.4751, 0.971, 0.1154], ["Sc", 0.7376, 0.0963, 0.1356], ["O", 0.4062, 0.6519, 0.6956], ["O", 0.0206, 0.8326, 0.5057], ["O", 0.6853, 0.2867, 0.131], ["Sc", 0.5081, 0.6117, 0.0574], ["Sc", 0.2551, 0.7037, 0.0969], ["Sc", 0.746, 0.7694, 0.8481], ["Sc", 0.1275, 0.979, 0.4729], ["O", 0.3974, 0.6233, 0.2075], ["O", 0.3982, 0.1749, 0.7437], ["Sc", 0.6677, 0.3033, 0.3411], ["O", 0.3867, 0.9543, 0.9445], ["Sc", 0.6644, 0.6102, 0.3656], ["Sc", 0.0366, 0.1692, 0.6842], ["Sc", 0.3646, 0.5031, 0.3544], ["Mg", 0.3677, 0.2642, 0.1515], ["Sc", 0.196, 0.0071, 0.1971], ["O", 0.7544, 0.7586, 0.3162], ["O", 0.442, 0.2169, 0.9867], ["O", 0.1608, 0.1158, 0.3492], ["O", 0.158, 0.5563, 0.1291], ["Sc", 0.7106, 0.7774, 0.13], ["O", 0.6607, 0.5963, 0.1632], ["O", 0.837, 0.1551, 0.6771], ["Sc", 0.1146, 0.3777, 0.1648], ["Sc", 0.9267, 0.8142, 0.3462], ["O", 0.8273, 0.4347, 0.7181], ["O", 0.36, 0.1868, 0.5041], ["O", 0.6718, 0.2557, 0.5156], ["Sc", 0.7863, 0.107, 0.5096], ["Sc", 0.2071, 0.278, 0.4322], ["O", 0.7753, 0.4526, 0.3242], ["Sc", 0.9498, 0.5044, 0.3705], ["O", 0.7312, 0.4494, 0.9554], ["O", 0.0006, 0.5655, 0.8966], ["Sc", 0.0439, 0.1707, 0.9854], ["O", 0.7982, 0.1657, 0.3275], ["O", 0.8557, 0.7623, 0.0131], ["O", 0.8893, 0.7217, 0.7297], ["O", 0.5481, 0.4187, 0.6831], ["Sc", 0.5622, 0.5885, 0.606], ["Sc", 0.648, 0.9085, 0.3529], ["O", 0.6202, 0.0277, 0.0099], ["O", 0.8061, 0.9321, 0.1889], ["O", 0.4952, 0.2886, 0.2968], ["O", 0.1052, 0.2985, 0.5927], ["Sc", 0.999, 0.6225, 0.0765], ["O", 0.9417, 0.4474, 0.0998], ["Sc", 0.4482, 0.8013, 0.827], ["Sc", 0.4616, 0.1253, 0.361], ["O", 0.762, 0.9265, 0.7614], ["O", 0.1024, 0.7672, 0.0046], ["O", 0.5517, 0.7717, 0.4603], ["O", 0.3055, 0.9004, 0.4777], ["O", 0.602, 0.7538, 0.9707], ["Sc", 0.1507, 0.4706, 0.6268], ["O", 0.2957, 0.8544, 0.1991], ["Sc", 0.0537, 0.7186, 0.8236], ["Mg", 0.8672, 0.578, 0.6302], ["O", 0.0047, 0.5328, 0.5321], ["Sc", 0.7069, 0.3113, 0.6847], ["O", 0.3024, 0.6572, 0.4347], ["Sc", 0.198, 0.9652, 0.8595], ["O", 0.5251, 0.5136, 0.4328], ["O", 0.7786, 0.9197, 0.5066], ["O", 0.1224, 0.0067, 0.0316], ["O", 0.3616, 0.0905, 0.205], ["Sc", 0.3942, 0.781, 0.344], ["O", 0.012, 0.2094, 0.1558], ["O", 0.5085, 0.9563, 0.7276], ["Sc", 0.9805, 0.1749, 0.3236], ["O", 0.362, 0.6812, 0.9504], ["O", 0.1773, 0.0519, 0.625], ["O", 0.9703, 0.087, 0.4976], ["O", 0.6533, 0.2107, 0.8358], ["Sc", 0.2757, 0.7379, 0.6003], ["O", 0.5939, 0.0559, 0.2492], ["O", 0.8798, 0.0634, 0.9949], ["Mg", 0.3692, 0.5402, 0.8332], ["O", 0.0408, 0.3495, 0.3461], ["O", 0.5436, 0.8314, 0.215], ["Sc", 0.9591, 0.9147, 0.0699], ["O", 0.2903, 0.4248, 0.5148], ["O", 0.2681, 0.3613, 0.2723], ["O", 0.1648, 0.1412, 0.8393], ["Sc", 0.4027, 0.3236, 0.6306], ["O", 0.2855, 0.4018, 0.7613], ["Sc", 0.6243, 0.8797, 0.6116], ["Sc", 0.2938, 0.2626, 0.8808], ["O", 0.9649, 0.2615, 0.8514]]}, "structure_after_r2scan": {"lattice_angstrom": [[11.302, 0.353, -0.292], [0.353, 11.171, -0.156], [-0.292, -0.156, 10.785]], "sites_fractional": [["O", 0.2003, 0.2747, 0.0405], ["O", 0.5159, 0.988, 0.4849], ["Mg", 0.787, 0.0891, 0.8397], ["O", 0.0385, 0.9023, 0.7859], ["O", 0.9711, 0.6575, 0.2624], ["Sc", 0.5066, 0.086, 0.8706], ["O", 0.048, 0.9233, 0.2552], ["Sc", 0.8962, 0.4201, 0.8793], ["O", 0.6206, 0.7331, 0.7195], ["Sc", 0.9065, 0.8886, 0.6526], ["O", 0.3009, 0.8682, 0.7319], ["Sc", 0.7754, 0.4408, 0.1296], ["O", 0.7285, 0.5976, 0.5345], ["Sc", 0.5871, 0.3319, 0.9686], ["O", 0.484, 0.4827, 0.9661], ["Sc", 0.3579, 0.0216, 0.6087], ["O", 0.1775, 0.6401, 0.7135], ["Sc", 0.4797, 0.9717, 0.1165], ["Sc", 0.7382, 0.0961, 0.1489], ["O", 0.4172, 0.6539, 0.7016], ["O", 0.0072, 0.8456, 0.504], ["O", 0.6762, 0.2941, 0.1374], ["Sc", 0.5116, 0.6291, 0.0659], ["Sc", 0.2533, 0.6973, 0.0977], ["Sc", 0.749, 0.7704, 0.8465], ["Sc", 0.1168, 0.9781, 0.4649], ["O", 0.4011, 0.6182, 0.2124], ["O", 0.3863, 0.1713, 0.7448], ["Sc", 0.6537, 0.3284, 0.3432], ["O", 0.3889, 0.9637, 0.9468], ["Sc", 0.6684, 0.6133, 0.3632], ["Sc", 0.0373, 0.1731, 0.6769], ["Sc", 0.3763, 0.4882, 0.351], ["Mg", 0.3612, 0.2569, 0.1526], ["Sc", 0.2029, 0.0036, 0.2028], ["O", 0.7589, 0.758, 0.3227], ["O", 0.4366, 0.23, 0.9863], ["O", 0.1543, 0.1198, 0.3488], ["O", 0.1612, 0.551, 0.1205], ["Sc", 0.7198, 0.7761, 0.1291], ["O", 0.6748, 0.5978, 0.1555], ["O", 0.8346, 0.1457, 0.6761], ["Sc", 0.1137, 0.3805, 0.1626], ["Sc", 0.9265, 0.821, 0.3348], ["O", 0.8188, 0.425, 0.7084], ["O", 0.3615, 0.187, 0.5038], ["O", 0.6526, 0.2391, 0.5067], ["Sc", 0.7914, 0.1108, 0.495], ["Sc", 0.2097, 0.2791, 0.4331], ["O", 0.7859, 0.455, 0.3254], ["Sc", 0.9501, 0.5166, 0.3739], ["O", 0.7345, 0.4235, 0.9473], ["O", 0.9943, 0.563, 0.8779], ["Sc", 0.0417, 0.1653, 0.9859], ["O", 0.8015, 0.1836, 0.3201], ["O", 0.8584, 0.7617, 0.0107], ["O", 0.8869, 0.7277, 0.7242], ["O", 0.5463, 0.4161, 0.6759], ["Sc", 0.5639, 0.5872, 0.6006], ["Sc", 0.6356, 0.8954, 0.3615], ["O", 0.616, 0.0327, 0.0217], ["O", 0.819, 0.9263, 0.1918], ["O", 0.4874, 0.2953, 0.2923], ["O", 0.1126, 0.3021, 0.5985], ["Sc", 0.9994, 0.6218, 0.0704], ["O", 0.9424, 0.4551, 0.0875], ["Sc", 0.4559, 0.8021, 0.829], ["Sc", 0.476, 0.1339, 0.3707], ["O", 0.7545, 0.9272, 0.7659], ["O", 0.0958, 0.7613, 0.0054], ["O", 0.5547, 0.7552, 0.4564], ["O", 0.2878, 0.8848, 0.4755], ["O", 0.6057, 0.76, 0.9675], ["Sc", 0.1559, 0.4712, 0.6338], ["O", 0.296, 0.8469, 0.1993], ["Sc", 0.0531, 0.7151, 0.82], ["Mg", 0.8655, 0.571, 0.6392], ["O", 0.0052, 0.5413, 0.544], ["Sc", 0.7001, 0.3049, 0.6851], ["O", 0.324, 0.6451, 0.4429], ["Sc", 0.2014, 0.9632, 0.8554], ["O", 0.548, 0.4949, 0.4156], ["O", 0.7624, 0.9341, 0.5097], ["O", 0.1239, 0.0008, 0.0323], ["O", 0.3669, 0.0866, 0.2153], ["Sc", 0.3911, 0.7738, 0.351], ["O", 0.0037, 0.2263, 0.1515], ["O", 0.5048, 0.9556, 0.7323], ["Sc", 0.979, 0.1987, 0.3236], ["O", 0.3624, 0.6968, 0.955], ["O", 0.1767, 0.0536, 0.619], ["O", 0.9705, 0.1033, 0.492], ["O", 0.6416, 0.2048, 0.8309], ["Sc", 0.277, 0.734, 0.6039], ["O", 0.6076, 0.0507, 0.2684], ["O", 0.8787, 0.0644, 0.9994], ["Mg", 0.3669, 0.551, 0.8351], ["O", 0.046, 0.364, 0.3471], ["O", 0.5468, 0.8239, 0.2061], ["Sc", 0.966, 0.9136, 0.069], ["O", 0.2932, 0.4244, 0.52], ["O", 0.265, 0.3591, 0.2752], ["O", 0.1607, 0.1353, 0.8381], ["Sc", 0.4028, 0.3207, 0.6395], ["O", 0.2901, 0.4057, 0.772], ["Sc", 0.6213, 0.8833, 0.6194], ["Sc", 0.2816, 0.2592, 0.8781], ["O", 0.9683, 0.2602, 0.8465]]}, "run_times": ["r²SCAN and HSE06 on the channel's crystal in our DFT code (4 atoms): 11 s on 16 vCPUs (Intel Xeon).", "melt and quench of the insulator on the channel with PET-MAD, 10 runs (292 atoms): 601 to 1,664 s each on 16 vCPUs (AMD EPYC, Intel Xeon).", "r²SCAN relaxation of the stack in our DFT code, 10 runs (382 atoms): 345 to 812 s each on 16 vCPUs (AMD EPYC, Intel Xeon).", "melt, quench and vibrations of the glass with PET-MAD, on its energy's gradient, 6 runs (108 atoms): 1,767 to 1,915 s each on 4 vCPUs (Intel Xeon).", "r²SCAN relaxation of the glass in our DFT code, 6 runs (108 atoms): 91 to 303 s each on 16 vCPUs (AMD EPYC, Intel Xeon).", "levels of the glass in our DFT code, once with HSE06 and twice with dielectric-dependent PBE0, 6 runs (108 atoms): 228 to 357 s each on 16 vCPUs (AMD EPYC)."]}